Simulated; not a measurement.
{"formula": "La2AgAuSn2", "space_group": "P3m1", "property": "Bader charges", "method": {"name": "r²SCAN, with Bader's analysis of the density", "program": "our DFT code", "known_error": "In our tests on over 100 crystals, our DFT code's and VASP's mean charges of an element differed by 0.01 e in the median, and by about 0.3 e at most, in perchlorates, where our DFT code's match a calculation with all the electrons."}, "notes": ["Sites are numbered by element in the order of the structure's list, and are given only where an element's atoms differ by 0.05 e or more.", "A Bader charge is not an oxidation state: in a salt it's usually smaller, and in an alloy it also counts how the atoms share the space.", "Our own script averages the atoms' charges, and gives any maximum of the density on a bond between two like atoms of a non-metal or metalloid to those atoms.", "Electrons between the atoms, as in an electride, count as an atom's unless the density has a maximum there.", "The values leave out spin–orbit coupling."], "values": {"mean_charges_e": {"La": 1.54, "Ag": -0.67, "Au": -1.19, "Sn": -0.6}, "charges_of_unlike_sites_e": {"Sn1": -0.45, "Sn2": -0.76}, "mean_basin_volumes_Å3": {"La": 23.4, "Ag": 24.8, "Au": 28.7, "Sn": 29.6}}, "structure": {"cell": {"a": 4.791, "c": 8.016}, "sites": [["La", "1a", 0, 0, 0], ["La", "1a", 0, 0, 0.4965], ["Ag", "1b", "1/3", "2/3", 0.7061], ["Au", "1c", "2/3", "1/3", 0.2026], ["Sn", "1b", "1/3", "2/3", 0.2776], ["Sn", "1c", "2/3", "1/3", 0.7755]], "relaxed_in": "r²SCAN", "starting_structure": "a calculated one from the Open Quantum Materials Database"}, "ground_state": {"method": "r²SCAN", "program": "our DFT code", "energy_above_hull_meV_per_atom": 1, "magnetic_order": "none"}, "run_times": {"this_property": ["Our DFT code, r²SCAN single point with Bader charges (6 atoms, 648 k-points): 31 s on 4 vCPUs (AMD EPYC)."]}}